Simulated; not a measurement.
{"material": "amorphous Zr₆₉Y₃₁ oxide", "family": "amorphous high-κ oxides", "design": {"base": "Zr", "second": "Y", "second_percent": 31, "third": null, "third_percent": 0, "fourth": null, "fourth_percent": 0, "nitrogen": 0}, "nominal_atomic_percent": {"O": 64.85, "Y": 10.9, "Zr": 24.25}, "method": "One cell of this glass, which learned potentials quenched from the melt and DFT then relaxed. One cell's values scatter about the glass's. Springs kept the hot anions from pairing. So fast a quench leaves more disorder than a real glass has, and the composition may really crystallise or unmix. VASP then calculated the cells in r²SCAN+rVV10 at one k-point, without spin. A cell counts as relaxed if no force is over 0.15 eV/Å. A learned potential proposes how the ions follow a strain or a field, and directions in which it slides are pinned. That can leave one cell's modulus a fifth too high. The moduli are Voigt's averages, an upper bound. Neighbours are counted within 1.32 times the cation's usual distance to its three nearest anions, and their means are over the cations. The mean bond length averages each kind of bond's median. The formation energy is from the elements' crystals and molecules, whose runs had their own cutoff and k-meshes, with no correction. The electrons' responses are plain r²SCAN's. The spectrum is of independent electrons on a finer mesh, with the empty bands raised by HSE06's shift. Tauc's line is fitted where α is 30,000 to 200,000 per cm, and no gap is given where it ends well below the cells' lowest transitions. The index is at 633 nm, from ε∞ in a finite field, with that spectrum's dispersion.", "check_against_measurements": {"summary": "Against measurements on dense films and bulk glasses of oxides and oxynitrides, this method's mean error, and its root-mean-square error in a change, were: density 1% low and 5% (45 cases); Young's modulus 18% low and 21% (29 cases); index 1% high and 3% (34 cases); dielectric constant κ 3% low and 37% (76 cases); Tauc gap 13% low and 23% (31 cases, and 1 with no value). Over amorphous materials of all sorts, they were 1% high and 2% for 50 bond lengths, and 1% high and 13% for 53 coordination numbers. No formation energy or thermal conductivity was compared.", "properties": {"density": {"bar": "met", "least_change_taken_as_resolved": "12%"}, "Young's modulus": {"bar": "missed, with an error in a change of 21% (23% among films), against a bar of 11% and 64% for predicting no change", "least_change_taken_as_resolved": "26%"}, "refractive index": {"bar": "missed, with an error in a change of 4.1% among films, against a bar of 3.5% and 19% for predicting no change", "least_change_taken_as_resolved": "7%"}, "dielectric constant κ": {"bar": "missed, with an error in a change of 37% (45% among films), against a bar of 15% and 90% for predicting no change", "least_change_taken_as_resolved": "57%"}, "Tauc gap": {"bar": "missed, with an error in a change of 23%, against a bar of 9% and 39% for predicting no change", "least_change_taken_as_resolved": "26%"}, "mean bond length": {"bar": "missed, with an error in a change of 2.7% among films, against a bar of 2% and 22% for predicting no change", "least_change_taken_as_resolved": "4%"}, "mean coordination number": {"bar": "missed, with an error in a change of 13% (15% among films), against a bar of 10% and 69% for predicting no change", "least_change_taken_as_resolved": "17%"}}}, "known_limit": "In the comparison with measurements, five of nine films with much La or Zr had a calculated κ of 1.6 to 1.8 times the measured one, though two of LaLuO₃ had a third too little. So a rise in κ that comes from adding either may not be real.", "atoms_in_the_cell": {"O": 63, "Y": 10, "Zr": 24}, "density_g_per_cm3": 5.546, "youngs_modulus_gpa": 116.14, "mean_coordination": 6.588, "mean_bond_length_angstrom": 2.189, "formation_energy_ev_per_atom": -3.713, "static_dielectric_constant": 24.916, "refractive_index": 2.156, "tauc_gap_ev": 5.006, "bulk_modulus_gpa": 117.711, "shear_modulus_gpa": 43.48, "electronic_dielectric_constant": 4.491, "hse06_gap_between_levels_at_gamma_ev": 4.674, "failures": [], "structure_from_the_learned_potential": {"cubic_cell_side_angstrom": 10.69, "positions_angstrom": {"O": [[6.498, 9.304, 3.174], [2.089, 6.452, 1.548], [5.421, 6.333, 4.398], [1.12, 7.552, 8.683], [2.217, 9.302, 2.857], [6.624, 2.417, 10.571], [8.95, 8.579, 7.782], [2.776, 0.557, 8.563], [10.3, 7.149, 0.695], [10.16, 3.425, 8.439], [7.461, 0.531, 1.757], [1.925, 1.967, 3.809], [1.445, 9.069, 0.294], [9.196, 3.949, 0.216], [3.374, 1.518, 5.931], [9.757, 7.892, 3.509], [4.722, 2.94, 8.395], [2.369, 0.803, 0.914], [9.309, 4.643, 6.364], [6.565, 2.246, 4.654], [5.033, 5.445, 2.06], [5.708, 0.407, 8.551], [5.477, 7.038, 8.44], [8.833, 1.28, 10.171], [3.172, 4.521, 3.593], [6.393, 8.733, 6.742], [4.985, 0.196, 0.354], [0.172, 10.139, 8.891], [0.75, 4.369, 4.91], [5.104, 2.701, 2.57], [4.019, 5.626, 10.095], [8.848, 6.41, 9.4], [2.555, 5.576, 6.787], [8.925, 2.404, 3.483], [6.809, 5.293, 10.458], [7.905, 7.34, 5.277], [7.668, 4.664, 4.556], [1.014, 9.684, 5.621], [10.381, 1.867, 1.48], [4.425, 8.034, 1.818], [6.53, 8.963, 9.858], [1.556, 3.691, 1.473], [1.663, 6.832, 3.854], [3.673, 8.523, 9.962], [7.259, 4.095, 2.031], [1.256, 5.023, 9.425], [9.868, 5.367, 2.703], [7.558, 7.394, 1.571], [8.72, 10.267, 4.177], [3.796, 3.008, 0.295], [10.586, 6.814, 6.102], [5.365, 10.527, 5.14], [7.638, 2.172, 7.178], [1.662, 3.189, 7.108], [4.073, 0.387, 2.875], [8.914, 9.526, 0.15], [10.08, 1.616, 5.81], [6.75, 4.825, 7.59], [3.312, 8.898, 7.3], [10.408, 9.989, 2.139], [0.903, 1.734, 9.813], [4.702, 3.853, 5.683], [3.857, 8.21, 4.712]], "Y": [[5.506, 1.759, 6.608], [2.008, 7.535, 6.005], [7.926, 3.551, 8.88], [9.595, 8.99, 5.723], [4.607, 5.039, 7.797], [7.528, 6.823, 7.562], [0.528, 1.447, 7.666], [3.056, 10.393, 4.786], [10.52, 0.98, 3.703], [5.664, 7.185, 0.165]], "Zr": [[5.537, 4.022, 0.715], [3.077, 2.245, 2.109], [8.484, 2.868, 5.507], [5.824, 4.321, 3.882], [2.709, 3.328, 5.379], [7.068, 0.184, 10.322], [8.384, 2.461, 1.506], [3.409, 9.744, 1.242], [5.174, 9.041, 8.254], [10.603, 0.256, 0.244], [9.264, 5.954, 4.658], [9.862, 8.172, 9.479], [1.173, 4.903, 3.041], [5.946, 8.339, 4.846], [2.295, 6.527, 10.243], [2.085, 9.394, 8.886], [4.134, 1.521, 9.653], [8.424, 9.183, 2.402], [0.735, 8.078, 2.281], [0.412, 3.455, 10.446], [3.746, 6.708, 3.162], [0.511, 4.84, 7.245], [6.009, 0.705, 3.395], [8.637, 5.871, 0.882]]}}, "structure_relaxed_by_dft": {"cubic_cell_side_angstrom": 10.695, "positions_angstrom": {"O": [[6.511, 9.305, 3.178], [2.097, 6.459, 1.543], [5.423, 6.338, 4.397], [1.12, 7.548, 8.682], [2.227, 9.273, 2.867], [6.618, 2.414, 10.576], [8.965, 8.589, 7.782], [2.823, 0.529, 8.588], [10.318, 7.164, 0.685], [10.155, 3.415, 8.457], [7.455, 0.533, 1.748], [1.919, 1.977, 3.828], [1.438, 9.098, 0.284], [9.191, 3.955, 0.217], [3.383, 1.517, 5.94], [9.752, 7.909, 3.524], [4.764, 2.952, 8.388], [2.28, 0.791, 1.004], [9.32, 4.631, 6.363], [6.573, 2.243, 4.647], [5.018, 5.463, 2.052], [5.742, 0.404, 8.553], [5.484, 7.044, 8.468], [8.851, 1.294, 10.166], [3.172, 4.506, 3.591], [6.376, 8.733, 6.761], [4.963, 0.19, 0.342], [0.178, 10.147, 8.902], [0.75, 4.371, 4.92], [5.105, 2.711, 2.562], [4.023, 5.601, 10.103], [8.856, 6.422, 9.41], [2.555, 5.564, 6.79], [8.924, 2.411, 3.472], [6.815, 5.295, 10.463], [7.906, 7.355, 5.288], [7.671, 4.68, 4.558], [1.015, 9.679, 5.617], [10.379, 1.88, 1.47], [4.443, 8.065, 1.823], [6.537, 8.965, 9.876], [1.557, 3.694, 1.47], [1.659, 6.822, 3.858], [3.66, 8.5, 9.968], [7.249, 4.099, 2.032], [1.247, 5.017, 9.43], [9.886, 5.395, 2.699], [7.568, 7.398, 1.566], [8.716, 10.294, 4.166], [3.79, 2.983, 0.296], [10.585, 6.816, 6.112], [5.375, 10.525, 5.138], [7.642, 2.179, 7.168], [1.651, 3.173, 7.12], [4.08, 0.39, 2.867], [8.924, 9.539, 0.152], [10.084, 1.612, 5.799], [6.764, 4.84, 7.583], [3.315, 8.89, 7.295], [10.424, 9.991, 2.148], [0.949, 1.736, 9.816], [4.71, 3.854, 5.688], [3.856, 8.211, 4.721]], "Y": [[5.517, 1.75, 6.599], [2.001, 7.529, 6.009], [7.914, 3.547, 8.88], [9.587, 9.017, 5.716], [4.625, 5.049, 7.794], [7.534, 6.837, 7.582], [0.483, 1.45, 7.68], [3.054, 10.398, 4.789], [10.531, 0.994, 3.693], [5.664, 7.186, 0.175]], "Zr": [[5.529, 4.027, 0.719], [3.074, 2.257, 2.128], [8.487, 2.871, 5.489], [5.823, 4.332, 3.879], [2.715, 3.334, 5.4], [7.092, 0.183, 10.315], [8.377, 2.467, 1.494], [3.392, 9.758, 1.237], [5.164, 9.048, 8.278], [10.662, 0.26, 0.257], [9.264, 5.964, 4.663], [9.869, 8.193, 9.486], [1.178, 4.899, 3.048], [5.953, 8.342, 4.859], [2.297, 6.509, 10.24], [2.087, 9.384, 8.874], [4.174, 1.533, 9.641], [8.426, 9.193, 2.387], [0.726, 8.076, 2.292], [0.408, 3.445, 10.459], [3.744, 6.741, 3.153], [0.505, 4.838, 7.249], [6.018, 0.697, 3.393], [8.648, 5.876, 0.872]]}}, "run_times": ["melt and quench on the learned potential PET-MAD-S 1.6 (with VASP's single points, to correct its pressure), 6 runs (97 to 102 atoms): 4,230 to 7,935 s each on 4 vCPUs (AMD EPYC, Intel Xeon).", "r²SCAN+rVV10 relaxation in VASP, 5 runs (97 to 102 atoms): 336 to 968 s each on 16 vCPUs (AMD EPYC, Intel Xeon).", "r²SCAN response to a field in VASP, 4 runs (97 to 102 atoms): 1,248 to 2,754 s each on 16 vCPUs (AMD EPYC, Intel Xeon).", "r²SCAN+rVV10 force constants in VASP, 4 runs (97 to 102 atoms): 544 to 958 s each on 16 vCPUs (AMD EPYC, Intel Xeon).", "r²SCAN+rVV10 elastic constants in VASP, 5 runs (97 to 102 atoms): 725 to 1,456 s each on 16 vCPUs (AMD EPYC, Intel Xeon).", "HSE06 levels in VASP, 4 runs (97 to 102 atoms): 215 to 412 s each on 16 vCPUs (AMD EPYC, Intel Xeon).", "r²SCAN optical spectrum in VASP, 4 runs (97 to 102 atoms): 606 to 1,021 s each on 16 vCPUs (AMD EPYC, Intel Xeon)."]}